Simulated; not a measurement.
{"formula": "BaZrO3", "space_group": "I4/mcm", "property": "surface energy and band edges", "of": {"face": "(1 0 0)", "termination": "O, with BaZrO at 1.45 Å beneath it as cut"}, "method": {"name": "r²SCAN on a slab, with HSE06 for the band edges that are marked so", "program": "dft", "known_error": "In our tests on ten faces, ionisation energies were on average 0.4 eV off in HSE06 and 0.8 in r²SCAN, and up to 1.1 and 1.7 too low (MgO), and seven faces' affinities 0.3 and 0.4 eV off on average, and up to 0.9 and 1.2; the surface energy is untested."}, "notes": ["The cut parts a slightly buckled plane of atoms, and a face that ends in the whole plane can have very different values.", "The cut breaks 24.0 Ba–O (2.97 to 3.02 Å) and 8.0 Zr–O (2.10 Å) bonds per nm², for the two new faces together.", "The slab is bare and stoichiometric. A learned potential (PET-OMat) chose its cut and starting positions, from which r²SCAN relaxed it, with its middle held. A reconstruction may have been missed.", "The remaining notes are on the crystal's structure and ground state.", "The gap in r²SCAN is typically 20 to 30% too narrow, by our tests."], "caution": "Some of these results are doubtful; see the notes after them.", "structure": {"cell": {"a": 5.946, "c": 8.412}, "sites": [["Ba", "4b", 0, 0.5, 0.25], ["Zr", "4c", 0, 0, 0], ["O", "4a", 0, 0, 0.25], ["O", "8h", 0.2429, 0.7429, 0]], "relaxed_in": "r²SCAN", "starting_structure": "a calculated one from the Materials Project", "slab": {"atoms": 60, "thickness_A": 17.8, "surface_cell": {"a": 5.95, "b": 8.41, "gamma": 90.0}}}, "values": {"surface_energy_J_per_m2": 1.36, "ionisation_energy_eV": 6.28, "electron_affinity_eV": 2.54, "ionisation_energy_hse06_eV": 6.96, "electron_affinity_hse06_eV": 2.26, "gap_at_face_eV": 3.74, "tensile_surface_stress_averaged_over_directions_N_per_m": 0.1, "outer_atoms_move_out_from_slab_middle_A": {"O": -0.39}}, "ground_state": {"method": "r²SCAN", "program": "dft", "energy_above_hull_meV_per_atom": 0, "magnetic_order": "none"}, "notes_on_the_results": {"notes": ["The surface stress isn't converged with thickness: a thinner slab gives -0.2 N/m."]}, "run_times": {"this_property": ["The learned potential PET-OMat, first guess at the structure, which DFT may not use (10 atoms): 9 s on 4 vCPUs (AMD EPYC).", "The learned potential PET-OMat, screening and relaxations of candidate slabs, 3 runs (at most 128 atoms): from 39 s (1 face) to 6.6 min (12 faces) on 16 vCPUs, summing to 8.2 min.", "r²SCAN single point, 5 runs (cell with vacuum): from 11 s (50 atoms, 16 k-points) to 23 s (60 atoms, 12 k-points) on 16 vCPUs (AMD EPYC), summing to 86 s.", "r²SCAN single point, 9 runs: from 7 s (10 atoms, 96 k-points) to 32 s (40 atoms, 12 k-points, cell with vacuum) on 4 vCPUs (AMD EPYC), summing to 2.7 min.", "r²SCAN relaxation in a fixed cell, 6 runs (cell with vacuum): from 11 s (30 atoms, 9 k-points, 5 steps) to 25 s (60 atoms, 6 k-points, 7 steps) on 16 vCPUs, summing to 98 s.", "r²SCAN single point with band energies, 3 runs (cell with vacuum): from 28 s (50 atoms, 16 k-points, bands at 24 k-points) to 45 s (60 atoms, 12 k-points, bands at 22 k-points) on 16 vCPUs (AMD EPYC), summing to 1.7 min.", "r²SCAN single point with band energies (10 atoms, 75 k-points, bands at 1 k-point): 6 s on 4 vCPUs (AMD EPYC).", "HSE06 single point (10 atoms, 75 k-points): 8 s on 16 vCPUs (AMD EPYC).", "HSE06 single point, 3 runs (cell with vacuum): from 2.1 min (30 atoms, 9 k-points) to 5.9 min (40 atoms, 6 k-points) on 16 vCPUs, summing to 12 min.", "Together these used 6.9 vCPU-hours.", "These runs were for 3 cuts of its faces together."]}}